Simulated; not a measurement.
{"formula": "Sr2Au3ZnSb4", "space_group": "P-4m2", "property": "Mössbauer parameters", "of": {"nucleus": "197Au"}, "method": {"name": "r²SCAN+rVV10", "program": "dft", "known_error": "Those of linear gold(I) were 11 to 38% too small, and those of square-planar gold(III) up to 1.9 mm/s off, most of all where the measured one is near zero."}, "notes": ["Spin–orbit coupling is left out, which can move the gradients at and beside Au and Sb. In our tests it moved some heavy elements' by next to nothing, and Bi's in Bi₂Se₃ by over half."], "values": {"sites": {"Au1": {"isomer_shift_mm_per_s": null, "quadrupole_splitting_mm_per_s": -0.85, "Vzz_1e21_V_per_m2": -8.05, "asymmetry": 0, "Vzz_axis": "along c"}, "Au2": {"isomer_shift_mm_per_s": null, "quadrupole_splitting_mm_per_s": -1.24, "Vzz_1e21_V_per_m2": -11.7, "asymmetry": 0.11, "Vzz_axis": "along c (towards a neighbouring Sb)"}}}, "structure": {"cell": {"a": 4.725, "c": 11.363}, "sites": [["Sr", "2g", 0, 0.5, 0.2439], ["Au", "1a", 0, 0, 0], ["Au", "2g", 0, 0.5, 0.6388], ["Zn", "1b", 0.5, 0.5, 0], ["Sb", "1c", 0.5, 0.5, 0.5], ["Sb", "1d", 0, 0, 0.5], ["Sb", "2g", 0, 0.5, 0.8713]], "relaxed_in": "r²SCAN+rVV10", "starting_structure": "a calculated one from the Alexandria database"}, "ground_state": {"method": "r²SCAN+rVV10", "program": "dft", "energy_above_hull_meV_per_atom": 103, "magnetic_order": "none"}, "notes_on_the_results": {"notes": ["The parameters are for atoms at rest. Velocities are for the γ ray of 77.3 keV. The splitting has the sign of eQVzz, for the ground level's tabulated quadrupole moment Q of +547 mb (Stone, IAEA, INDC(NDS)-0833, 2021). A site's number counts its element's sites in the structure's order.", "At Au1 the isomer shift comes out as +1.68 mm/s.", "At Au2 the isomer shift comes out as +2.01 mm/s.", "By Löwdin's projections in the DFT code, Au1's d orbitals hold 9.73 electrons, and dxy + dx²−y² − (dxz + dyz)/2 − dz² is 0.00, with z along the axis of Vzz; Au2's d orbitals hold 9.66 electrons, and dxy + dx²−y² − (dxz + dyz)/2 − dz² is +0.01, with z along the axis of Vzz. These counts move charge from anions to cations, so they compare only between sites with like neighbours, and to about 0.03 electron. A positive imbalance makes Vzz more positive, but uneven p orbitals, which aren't counted, often outweigh it.", "The isomer shift is against a source in Pt, from the density at the nucleus by a straight line that is fitted to the measured shifts of 12 sites. It misses those by nearly a fifth of their range, so the shift isn't given as a value."]}, "run_times": {"this_property": ["r²SCAN+rVV10 single point with electric field gradients (10 atoms, 1,440 k-points): 3.5 min on 4 vCPUs (Intel Xeon).", "r²SCAN+rVV10 single point with electric field gradients on a coarser k-mesh as a check (10 atoms, 726 k-points): 1.9 min on 4 vCPUs (Intel Xeon).", "r²SCAN+rVV10 single point (10 atoms, 384 k-points): 73 s on 4 vCPUs (Intel Xeon).", "Together these used 27 vCPU-minutes."]}}